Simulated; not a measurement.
{"formula": "Y3Au3Bi4", "space_group": "I-43d", "property": "point defect", "of": {"defect": "interstitial H"}, "method": {"name": "HSE06 supercell at one k-point, with the atoms held where r²SCAN+rVV10 left them after a search in PBEsol, and corrected for its size", "program": "VASP 6.6.1, with our DFT code for the band gap and the permittivities, our DFT code for the step to the valence-band top, and pydefect 0.10.1 for the correction", "known_error": "This sort of defect wasn't checked systematically, but donors' levels deeper than 0.1 eV were 0.3 eV from measured ones on average, and anion vacancies' 0.5 eV. Any check of this hybrid's levels against measurement, here or in the notes, used r²SCAN's step from the supercell's highest filled level to the valence-band top. None was repeated with the hybrid's own step, which is used here. That step is calculated in our DFT code, and is taken to be the same in VASP."}, "notes": ["Charges from +1 to −1 were calculated, in a supercell of 60 atoms whose images lie 10.1 Å apart. There, at one mean-value k-point, away from Γ, VASP relaxed eleven defect structures with PBEsol, and then, with r²SCAN+rVV10, the best at each charge that the defect held. A relaxation stops, often at its first step in the second functional, once it is predicted to gain under 4 meV more in the first or 8 meV in the second, and that gain is counted. One that runs out of steps may have up to 50 meV left. The size correction (after Kumagai and Oba) uses a static permittivity of 38.", "Only its likeliest places were calculated, so a lower one may have been missed. Only the nearest neighbours are listed, so longer bonds may be left out.", "The remaining notes are on the crystal's structure and ground state.", "Without spin–orbit coupling, the gap in r²SCAN+rVV10 of a compound of Pb, Bi or Po can be far wider than the real one, as it is in PbTe and Bi₂Te₃.", "With spin–orbit coupling a gap in r²SCAN+rVV10 is usually too narrow, so it needn't be nearer the real one than the gap without."], "caution": "The crystal's structure or ground state is in some doubt; see the notes after the results.", "structure": {"cell": {"a": 10.061}, "sites": [["Y", "12a", 0.375, 0, 0.25], ["Au", "12b", 0.875, 0, 0.25], ["Bi", "16c", 0.0904, 0.0904, 0.0904]], "relaxed_in": "r²SCAN+rVV10", "starting_structure": "a calculated one from the Alexandria database"}, "values": {"host_band_gap_eV": 0.74, "stable_charges": [1, -1], "further_charges_may_be_stable": true, "transition_levels": [{"charges": "+1/-1", "above_valence_band_eV": 0.61, "below_conduction_band_eV": 0.13}]}, "ground_state": {"method": "r²SCAN+rVV10", "program": "our DFT code", "energy_above_hull_meV_per_atom": 0, "magnetic_order": "none"}, "notes_on_the_results": {"notes": ["VASP then ran HSE06 on three of the defect's structures and on the perfect cell, with the atoms held. Those are the states that were stable in r²SCAN or might become so, and the hybrid hasn't tested any other charge. The valence-band top is the perfect cell's highest level, moved by HSE06's own step from its k-point to the true top, and the gap of 0.7 eV is HSE06's by our DFT code. These values leave out spin–orbit coupling, which narrows the ground state's gap by 0.18 eV. The step from the perfect cell's highest filled level to the valence-band top is 0.18 eV, by two HSE06 runs in our DFT code on r²SCAN+rVV10's structures: the perfect supercell at its one k-point, and the crystal's own cell on a k-mesh. Having only one k-point shifts that level, usually downwards through the exact exchange, and counting the step from it cancels that error.", "As the Fermi level rises through the gap, the defect's charge goes from +1 to −1. (+1/−1) lies 0.61 eV above the valence-band top and 0.13 eV below the conduction-band bottom. It takes more than one electron at once, but there the charge 0 lies 0.01 eV higher, so near that a negative U isn't shown.", "Counting from the valence-band top, the study from r²SCAN+rVV10's energies, in the same gap, has (+1/0) at 0.65 eV; (0/−1) at 0.66 eV.", "At a charge of +1, it has 1 Au at 1.79 Å and 2 Y at 2.40 to 2.43 Å. At a charge of −1, it has 1 Au at 1.94 Å and 2 Y at 2.21 to 2.25 Å.", "The remaining notes are on the crystal's structure and ground state.", "The ground state's band edges weren't searched for again with spin–orbit coupling, so its gap with that may be too wide."]}, "run_times": {"this_property": ["Our DFT code, r²SCAN single point, 2 runs (20 atoms): 17 s (3×3×3 k-mesh) and 31 s (5×5×5 k-mesh) on 4 vCPUs (AMD EPYC).", "Our DFT code, r²SCAN single point with band energies, 3 runs (20 atoms, 4×4×4 k-mesh): from 13 s (bands at 20 k-points) to 18 s (bands at 19 k-points) on 16 vCPUs (AMD EPYC), summing to 47 s.", "Our DFT code, r²SCAN single point with band energies (20 atoms, 32 k-points, bands at 4 k-points): 23 s on 4 vCPUs (AMD EPYC).", "Our DFT code, HSE06 single point with band energies (20 atoms, 3×3×3 k-mesh, bands at 3 k-points): 2.8 min on 16 vCPUs (AMD EPYC).", "Our DFT code, r²SCAN DFPT Γ-point phonons, permittivity and Born charges with their ground state (20 atoms, 5×5×5 k-mesh, further k-points of its own for the field's response): 4.3 min on 16 vCPUs (AMD EPYC).", "pydefect, finite-size charge corrections, 13 runs: 2 to 3 s each on 4 vCPUs (AMD EPYC), summing to 31 s.", "Our DFT code, HSE06 single point of the perfect supercell for the step to the valence-band top (60 atoms, 1 k-point): 16 s on 16 vCPUs (Intel Xeon).", "Our DFT code, HSE06 single point with band edges for the step to the valence-band top (20 atoms, 64 k-points): 46 s on 16 vCPUs (Intel Xeon).", "Its runs, timed or not, include those on the perfect crystal, and the semilocal search for the defect's structures."]}}